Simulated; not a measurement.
{"formula": "K2LiCrSe4", "space_group": "Fddd", "property": "magnetic ground state among collinear orders", "method": {"name": "r²SCAN+rVV10", "program": "dft", "known_error": "On metals of V to Ni other than oxides and halides in our tests, it told rightly whether a magnet has a net moment or is an antiferromagnet in 82 of 96, made strong magnets' net moments 14% too large on average, and gave moments to 13 of 22 that have no magnetic order. Its competing phases and elements may have used any of our builds. Put on one zero, their energies agreed within 0.13 meV per atom in nine of ten, but about one magnetic run in fifty ended in another state."}, "notes": ["The moments are spins alone, and a site's is that within a sphere whose radius is about 0.4 of its atom's shortest bond.", "The polarisation is averaged over about 0.1 eV.", "Without a U, r²SCAN+rVV10 can turn an insulating sulfide or selenide with moments into a metal, as r²SCAN did GaV₄S₈ in our tests, though most such metals had no gap in HSE06 either.", "r²SCAN+rVV10 can give a metal moments that are too large, or that the real one lacks, and can choose the wrong order."], "caution": "Some of these results are doubtful; see the notes after them.", "values": {"magnetic_order": "ferromagnetic", "kind_of_order_is_decided_in_this_method": false, "net_moment_μB_per_formula_unit": 1.0, "magnetisation_T": 0.054, "site_moments_μB": {"Cr": 1.33, "Se": -0.07}, "spin_polarisation_at_fermi_level_percent": 100, "whole_band_gap_of_the_insulating_spin_eV": 1.71, "list_of_orders": [{"order": "parallel spins", "energy_meV_per_magnetic_atom": 0}, {"order": "spins opposed in none of the Cr–Cr pairs at 6.00 Å, half at 6.70 Å and none at 7.03 Å", "energy_meV_per_magnetic_atom": 1.5}, {"order": "spins opposed in none of the Cr–Cr pairs at 6.00 Å, all at 6.70 Å and none at 7.03 Å", "energy_meV_per_magnetic_atom": 3.8}, {"order": "spins opposed in all of the Cr–Cr pairs at 6.00 Å, 1/4 at 6.70 Å and half at 7.03 Å", "energy_meV_per_magnetic_atom": 10.6}]}, "structure": {"origin_choice": 2, "cell": {"a": 5.997, "b": 12.708, "c": 22.832}, "sites": [["K", "16g", 0.125, 0.125, 0.4449], ["Li", "8a", 0.125, 0.125, 0.125], ["Cr", "8b", 0.125, 0.125, 0.625], ["Se", "32h", 0.0922, 0.2722, 0.9322]], "relaxed_in": "r²SCAN+rVV10", "starting_structure": "a calculated one, made by putting other elements into a structure from the Materials Project or the Crystallography Open Database and relaxing it with the learned potential PET-OMat"}, "ground_state": {"method": "r²SCAN+rVV10", "program": "dft", "energy_above_hull_meV_per_atom": 115}, "notes_on_the_results": {"notes": ["By their coarse meshes of k-points, the list's energies can be several meV off.", "The magnetic order is undecided, since the lowest states are too close to rank with confidence. One of them has opposed spins and no net moment, and the values are for another.", "This is the lowest state found from 12 collinear starts. The list's distances and energies, per Cr, are from rougher runs with fewer k-points, on the structure relaxed from parallel spins. With the full k-points, and relaxed only where that promised a gain, the best other state lies 0.9 meV per Cr higher. The list leaves out further states, from +11.9 up.", "It is a half-metal, with its gap in the minority spin."]}}